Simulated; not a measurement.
{"formula": "GaSb", "space_group": "F-43m", "property": "a U for most anions' p and metals' d shells, and the gap", "method": {"name": "ACBN0, starting from the crystal as relaxed in r²SCAN+rVV10", "program": "Octopus 16.4; Quantum ESPRESSO 7.5", "run_in": "PBEsol+U by ACBN0", "as_run": ["Octopus calculated a U, less its J, for each shell below, from its own orbitals and occupations by ACBN0, self-consistently in PBEsol, without spin or spin–orbit coupling and with no atom moved."], "by_quantity": ["band gap: PBEsol with ACBN0's U's; with no U on a p shell"], "in_general": "ACBN0 gives most anions' p shells and most metals' filled or filling d shells a U, from their Hartree–Fock energy, self-consistently in PBEsol without spin–orbit coupling. Its orbitals aren't orthogonalised, which can change gaps by 1 eV. A magnet starts from its ground state's order, and its orbitals' states aren't searched. On 67 crystals, four magnetic, our tests missed measured gaps by 0.5 eV on average, and by up to 2.4. Octopus calculates the U's and the bands, and Quantum ESPRESSO checks the gap with the same U's. Our own scripts read the gaps from them."}, "notes": ["Octopus calculated a U, less its J, for each shell below, from its own orbitals and occupations by ACBN0, self-consistently in PBEsol, without spin or spin–orbit coupling and with no atom moved.", "The band edges were sought on the k-mesh, and at the ground state's own edges and nearest valleys.", "No p shell gets a U in this crystal, so a gap between s and p bands stays about as narrow as in plain PBEsol."], "caution": "Some of these results are doubtful; see the notes after them.", "values": {"band_gap_by_ACBN0_in_eV": "0 (with no U on a p shell)", "mean_U_of_the_most_electronegative_anion's_p_shell_by_ACBN0_in_eV": null}, "structure": {"cell": {"a": 6.104}, "sites": [["Ga", "4a", 0, 0, 0], ["Sb", "4c", 0.25, 0.25, 0.25]], "relaxed_in": "r²SCAN+rVV10", "starting_structure": "a calculated one from the Materials Project"}, "notes_on_the_results": {"notes": ["Warning: the run was set up for an insulator, so the U's of this metallic state are not settled.", "Hubbard U: Ga 3d 19.92 and Sb 4d 18.26 eV. No other shell gets one. A state counts towards a U by its share on that shell, so the U is smaller, often by half, where the shell's band mixes with another.", "Band gap: those U's give none (Quantum ESPRESSO, which checks it, gives none). In plain PBEsol, on the same structure, there is no gap."], "on_the_method": {"caveats": ["Warning: the run was set up for an insulator, so the U's of this metallic state are not settled."]}}, "run_times": {"this_calculation": ["Octopus, PBEsol ACBN0 self-consistent DFT+U ground state with a second run without U (2 atoms, 4×4×4 k-mesh, 26×26×26 real-space grid): 70 s on 16 vCPUs (AMD EPYC)."]}}